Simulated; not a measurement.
{"formula": "As2O3", "space_group": "P2_1/c", "property": "lattice thermal conductivity", "of": {"temperature_K": 600}, "method": {"name": "the phonons' Boltzmann equation with three-phonon, four-phonon and isotope scattering, and wave-like tunnelling between branches, on forces from r²SCAN+rVV10", "program": "The DFT code, phono3py 4.13 and FourPhonon 1.3, with our own scripts for the force constants", "known_error": "Our test against measurement left out runs that failed such a check."}, "notes": ["An element's sites are numbered in the order in which the structure lists them.", "Wavevectors q are in the reciprocal axes of the conventional cell.", "The remaining notes are on the crystal's structure and ground state.", "The gap in r²SCAN+rVV10 is typically 20 to 30% too narrow, by our tests."], "caution": "Some of these results are doubtful; see the notes after them.", "structure": {"cell": {"a": 4.525, "b": 12.844, "c": 6.68, "beta": 127.92}, "sites": [["As", "4e", 0.1551, 0.1481, 0.1493], ["As", "4e", 0.2852, 0.099, 0.7413], ["O", "4e", -0.0006, 0.5997, 0.6564], ["O", "4e", 0.1408, 0.2176, 0.5678], ["O", "4e", 0.3129, 0.6399, 0.4491]], "relaxed_in": "r²SCAN+rVV10", "starting_structure": "a measured one from the Crystallography Open Database"}, "values": {"conductivity_W_per_m_K": null}, "ground_state": {"method": "r²SCAN+rVV10", "program": "dft", "energy_above_hull_meV_per_atom": 0, "magnetic_order": "none"}, "notes_on_the_results": {"notes": ["The conductivity isn't settled, since much of the heat would pass by tunnelling between modes, which this method overestimates in a crystal of weakly bound layers, chains or molecules.", "The solution itself came to 1.16 W/(m K), as a mean over directions. That and the figures below may be far off, and count as no values. The force constants were fitted to the forces in 70 randomly displaced supercells, with Born charges found by perturbation theory with r²SCAN.", "By direction, the solution came to 1.73 W/(m K) along a, 0.80 along b and 1.32 along c, and its principal values are 0.80, 0.94 and 1.73. The lowest lies along b. The lowest isn't settled, since much of it is tunnelling between modes, which this method overestimates across weakly bound layers or chains.", "The heat capacity is 2.49 MJ/(m³ K). In displacements as large as classical thermal motion's, the cubic forces are 21% of the harmonic ones. The strongest bonds set that figure, which says little of a loosely held atom. Over all the modes, most of which carry little heat, the phonons' widths are on average 7.4% of their frequencies, and would be 3.8% without four-phonon scattering. Four-phonon collisions make 34% of the scattering of those that carry the heat.", "Half of the heat is carried by phonons below 44 cm⁻¹, and nine tenths below 562, in a spectrum that reaches 853 and whose widest gap runs from 353 to 449. Half is carried by free paths of over 5.2 nm, in modes that hold 1.5% of the heat capacity. Half is carried by phonons that are faster than 2.0 km/s, and half by those that live longer than 2.6 ps. These medians follow whichever modes still carry the heat, so more scattering can raise them.", "By frequency, in steps of 100 cm⁻¹ from zero, the shares of the heat are 75, 4, 6, 1, 1, 4, 4 and 5%, with 1% above 800. By branch, counted from the lowest at each wavevector, the first 6 carry 14, 18, 19, 6, 8 and 4%, and the other 54 together 31%.", "These are the 8 modes with the largest shares of the heat on this mesh of 385 wavevectors, each with its number of equivalent wavevectors, its frequency, speed and lifetime, and their joint share: branch 3 at q = (1/11, 0, 0), ×2, 29 cm⁻¹, 3.7 km/s, 11 ps, 3.0%; branch 3 at q = (1/11, 0, −1/7), ×2, 28 cm⁻¹, 3.9 km/s, 11 ps, 3.0%; branch 3 at q = (1/11, 1/5, −1/7), ×4, 31 cm⁻¹, 3.5 km/s, 8.3 ps, 2.9%; branch 3 at q = (1/11, 1/5, 0), ×4, 31 cm⁻¹, 3.4 km/s, 7.0 ps, 2.4%; branch 2 at q = (1/11, 0, 0), ×2, 17 cm⁻¹, 2.1 km/s, 17 ps, 1.5%; branch 2 at q = (1/11, 0, −1/7), ×2, 16 cm⁻¹, 2.3 km/s, 15 ps, 1.5%; branch 2 at q = (1/11, 1/5, −1/7), ×4, 21 cm⁻¹, 2.3 km/s, 9.6 ps, 1.4%; branch 1 at q = (1/11, 1/5, −1/7), ×4, 16 cm⁻¹, 2.0 km/s, 11 ps, 1.3%. The modes nearest Γ also stand for the longer waves that the mesh misses, so their shares, and those of the lowest frequencies, depend on the mesh. The four-phonon rates are sampled at random, so the lifetime and share of a mode that is scattered mostly that way can be far off.", "It would be 51% higher without four-phonon scattering, the same with one isotope of each element, and 1% lower by relaxation times, which treat every collision as resisting the flow. Tunnelling between modes gives 32% of it, or 0.37 W/(m K), which is left out of the shares of the heat above. Our own correction for the longest sound waves, which phono3py's mesh samples poorly, gives 8% of the conductivity. In grains of 100 nm, whose walls scatter every phonon, it is 1.08 W/(m K), or 93% as much. Of the heat in those grains, tunnelling aside, half is carried below 50 cm⁻¹ and nine tenths below 645, and the lowest three branches carry 47%. Tunnelling isn't calculated again for the mean values without four-phonon scattering, with one isotope of each element and in grains, but is held at 0.37 W/(m K).", "By the fitted force constants, the lowest optical mode at Γ is 32 cm⁻¹, moving the atoms mostly along a, with 75% of its kinetic energy on As (39% on As1 and 36% on As2) and 25% on O; and the lowest mode of the waves that double the cell, at q = (0, 1/2, 0), is 22 cm⁻¹, moving the atoms mostly along a, with 75% of its kinetic energy on As (38% on As1 and 37% on As2) and 25% on O. Under 40 cm⁻¹ the fit can be off by tens of cm⁻¹, and can hide a weak instability.", "At 600 K its phonons are strongly damped. Heat then also shifts their frequencies, which is left out, and can change the value by a third or more.", "A separate calculation of its harmonic spectrum, by frozen waves, found no imaginary mode at its own wavevectors."]}, "run_times": {"this_property": ["Drawing of randomly displaced supercells: 2 s on 4 vCPUs (AMD EPYC).", "r²SCAN+rVV10 single point, 72 runs: from 8 s (80 atoms, 2 k-points) to 44 s (100 atoms, 2×2×2 k-mesh) on 16 vCPUs (AMD EPYC), summing to 17 min.", "r²SCAN+rVV10 single point, 2 runs (60 atoms, 3 k-points): 18 to 20 s each on 4 vCPUs (AMD EPYC).", "r²SCAN DFPT permittivity and Born charges with their ground state (20 atoms, 30 k-points, further k-points of its own for the field's response): 22 s on 16 vCPUs (AMD EPYC).", "phono3py and FourPhonon, phonon Boltzmann transport with three-phonon scattering and randomly sampled four-phonon processes, after a fit of force constants to given forces (20 atoms, 385 three-phonon q-points): 10 min on 16 vCPUs (AMD EPYC).", "Together these used 7.3 vCPU-hours."]}}